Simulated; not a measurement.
{"formula": "Ca2Sn", "space_group": "Pnma", "property": "lattice thermal conductivity", "of": {"temperature_K": 600}, "method": {"name": "the phonons' Boltzmann equation with three-phonon, four-phonon and isotope scattering, and wave-like tunnelling between branches, on forces from r²SCAN", "program": "The DFT code, phono3py 4.13 and FourPhonon 1.3, with our own scripts for the force constants", "known_error": "In our test of r²SCAN near 300 K on 7 crystals with such strongly damped phonons, it was typically a factor of 1.4 from the measured value, and mostly too low."}, "notes": ["The conductivity is a mean over directions, for the perfect lattice as it is at 0 K, whether or not that survives to this temperature.", "The force constants were fitted to the forces in 118 randomly displaced supercells, with Born charges found by perturbation theory with r²SCAN.", "The strongest bonds set the cubic forces' share, which says little of a loosely held atom.", "The carriers' medians are weighted by the heat that each mode carries, and that of the free path needn't be the product of the other two. These medians follow whichever modes still carry the heat, so more scattering can raise them.", "Branches are counted from the lowest at each wavevector.", "The phonons' mesh has 637 wavevectors, and a listed mode's share of the heat is that of all its equivalent wavevectors together. The modes nearest Γ also stand for the longer waves that the mesh misses, so their shares, and those of the lowest frequencies, depend on the mesh.", "Tunnelling between branches is in the conductivity, and is left out of the shares of the heat and of the medians.", "The grains' walls are taken to scatter every phonon. The values by axis within one grain have the bulk crystal's tunnelling.", "An element's sites are numbered in the order in which the structure lists them.", "Wavevectors q are in the reciprocal axes of the conventional cell.", "The values leave out spin–orbit coupling."], "caution": "Some of these results are doubtful; see the notes after them.", "structure": {"cell": {"a": 7.926, "b": 5.067, "c": 9.532}, "sites": [["Ca", "4c", 0.0216, 0.25, 0.1839], ["Ca", "4c", 0.1574, 0.25, 0.5715], ["Sn", "4c", 0.2508, 0.25, 0.8921]], "relaxed_in": "r²SCAN", "starting_structure": "a calculated one from the Materials Project"}, "values": {"conductivity_W_per_m_K": 0.79, "conductivity_by_axis_W_per_m_K": {"a": 0.72, "b": 0.88, "c": 0.78}, "isotopically_pure_conductivity_W_per_m_K": 0.8, "conductivity_in_100_nm_grains_W_per_m_K": 0.69, "conductivity_by_axis_within_one_100_nm_grain_W_per_m_K": {"a": 0.65, "b": 0.77, "c": 0.66}, "frequency_below_which_heat_is_carried_in_100_nm_grains_cm-1": {"50%": 47, "90%": 120}, "percent_of_heat_by_the_lowest_three_branches_in_100_nm_grains": 62, "lattice_thermal_diffusivity_mm2_per_s": 0.61, "isochoric_heat_capacity_MJ_per_m3_K": 1.29, "heat_carriers": {"median_free_path_nm": 6.4, "median_speed_km_per_s": 2.0, "median_lifetime_ps": 2.9, "percent_of_heat_capacity_that_carries_half_the_heat": 1.3}, "frequency_below_which_heat_is_carried_cm-1": {"50%": 39, "90%": 112}, "percent_of_heat_by_frequency_cm-1": {"0 to 20": 15, "20 to 40": 35, "40 to 60": 18, "60 to 80": 12, "80 to 100": 7, "100 to 120": 3, "120 to 140": 2, "140 to 160": 1, "over 160": 5}, "percent_of_heat_by_branch": {"1": 21, "2": 19, "3": 27, "4": 4, "5": 4, "6": 3, "7 to 36": 22}, "modes_that_carry_the_most_heat": [{"branch": 3, "at": "q = (0, 0, 1/7)", "equivalent_wavevectors": 2, "frequency_cm-1": 21, "speed_km_per_s": 4.2, "lifetime_ps": 25, "percent_of_heat": 4.0}, {"branch": 3, "at": "q = (0, 1/13, 0)", "equivalent_wavevectors": 2, "frequency_cm-1": 22, "speed_km_per_s": 4.2, "lifetime_ps": 23, "percent_of_heat": 3.6}, {"branch": 3, "at": "q = (1/7, 0, 1/7)", "equivalent_wavevectors": 4, "frequency_cm-1": 29, "speed_km_per_s": 3.7, "lifetime_ps": 9.6, "percent_of_heat": 2.3}, {"branch": 3, "at": "q = (0, 1/13, 1/7)", "equivalent_wavevectors": 4, "frequency_cm-1": 31, "speed_km_per_s": 4.1, "lifetime_ps": 8.2, "percent_of_heat": 2.3}, {"branch": 3, "at": "q = (1/7, 1/13, 1/7)", "equivalent_wavevectors": 8, "frequency_cm-1": 39, "speed_km_per_s": 3.9, "lifetime_ps": 4.6, "percent_of_heat": 2.2}, {"branch": 3, "at": "q = (1/7, 1/13, 0)", "equivalent_wavevectors": 4, "frequency_cm-1": 33, "speed_km_per_s": 4.1, "lifetime_ps": 6.0, "percent_of_heat": 1.8}, {"branch": 1, "at": "q = (0, 1/13, 1/7)", "equivalent_wavevectors": 4, "frequency_cm-1": 16, "speed_km_per_s": 2.2, "lifetime_ps": 19, "percent_of_heat": 1.5}, {"branch": 3, "at": "q = (1/7, 0, 0)", "equivalent_wavevectors": 2, "frequency_cm-1": 19, "speed_km_per_s": 3.0, "lifetime_ps": 14, "percent_of_heat": 1.5}], "heat_capacity_weighted_anharmonic_linewidth_percent_of_frequency": 4.9, "cubic_forces_at_classical_thermal_displacements_percent_of_harmonic": 26, "four_phonon_percent_of_heat_carrying_phonons_scattering": 12, "tunnelling_percent_of_conductivity": 21}, "ground_state": {"method": "r²SCAN", "program": "dft", "energy_above_hull_meV_per_atom": 0, "magnetic_order": "none"}, "notes_on_the_results": {"notes": ["The conductivity would be 11% higher without four-phonon scattering, and unchanged in the relaxation-time approximation.", "Our own correction for the longest sound waves, which phono3py's mesh samples poorly, gives 10% of the conductivity.", "Tunnelling isn't calculated again for the mean values without four-phonon scattering, with one isotope of each element and in grains, but is held at 0.16 W/(m K).", "By the fitted force constants, the lowest optical mode at Γ is 59 cm⁻¹, moving the atoms mostly along b, with 79% of its kinetic energy on Sn and 21% on Ca (12% on Ca2); and the lowest mode of the waves that double the cell, at q = (1/2, 0, 0), is 39 cm⁻¹, with 67% of its kinetic energy on Sn and 33% on Ca (21% on Ca2 and 13% on Ca1). Under 40 cm⁻¹ the fit can be off by tens of cm⁻¹, and can hide a weak instability.", "At 600 K its phonons are strongly damped. Heat then also shifts their frequencies, which is left out, and can change the value by a third or more.", "A separate calculation of its harmonic spectrum, by frozen waves, found no imaginary mode at its own wavevectors.", "The remaining notes are on the crystal's structure and ground state.", "In r²SCAN, a gap as narrow as this crystal's is often half the real one, or less."]}, "run_times": {"this_property": ["Drawing of randomly displaced supercells: 1 s on 4 vCPUs (AMD EPYC).", "r²SCAN single point, 122 runs: from 20 s (36 atoms, 15 k-points) to 92 s (60 atoms, 18 k-points) on 16 vCPUs (AMD EPYC), summing to 90 min.", "r²SCAN DFPT permittivity and Born charges with their ground state (12 atoms, 108 k-points, further k-points of its own for the field's response): 75 s on 16 vCPUs (AMD EPYC).", "phono3py and FourPhonon, phonon Boltzmann transport with three-phonon scattering and randomly sampled four-phonon processes, after a fit of force constants to given forces (12 atoms, 637 three-phonon q-points): 3.3 min on 16 vCPUs (Intel Xeon).", "Together these used 25 vCPU-hours."]}}